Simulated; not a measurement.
{"series": "The hops that limit the travel of guests with a vacancy of B in zinc-blende BAs, at the charge -3", "what_changes": "the guest", "about": "These values are gathered from the members' own records, and the series may have further members that aren't given here. A pair of members is compared in the methods that have both. The methods disagree on it if two put it in opposite orders, each by more than any stated margin, and it's otherwise too close to tell if one is within that margin. Signs are counted likewise. A percentage is null where the mean size is within the margin. Agreement between methods doesn't show that they're right.", "quantities": [{"quantity": "the migration volume, in Å³", "methods_and_checks": ["Plane-wave PAW DFT, from supercells' stresses, with each method on its own lattice. This kind missed its check against measurements. The main methods missed five measured migration volumes, all small, by 93% of their mean size on average. Only one was in a host with a gap, germanium, where r²SCAN has the right sign but over twice the size. No saddle's anisotropy was checked. A migration volume can depend on the supercell's size, mostly in oxides and Ge. In r²SCAN a larger supercell changed 13 of 77 migration volumes by over 10% and 0.5 Å³, with a median of 19% among those. Ten of them were among the 32 in oxides, and two among the five in Ge."], "members": [{"member": "La on a site of B paired with a vacancy of B", "note": "The atom that moves most is B.", "r²SCAN": -1.3, "HSE06": -2.0, "PBEsol": -1.7}, {"member": "Sc on a site of B paired with a vacancy of B", "note": "The atom that moves most is B.", "r²SCAN": -2.5, "HSE06": -3.0, "PBEsol": -3.4}], "agreement": {"margin": 0.7, "all methods": {"on_each_member's_sign": {"agree": 2, "disagree": 0}, "on_each_pair's_order": {"agree": 1, "disagree": 0}}, "HSE06 against r²SCAN": {"on_each_member's_sign": {"agree": 2, "disagree": 0}, "on_each_pair's_order": {"agree": 1, "disagree": 0}, "mean_difference": -0.6, "mean_absolute_difference_as_percent_of_the_mean_size": 31.6, "mean_absolute_difference_in_changes_between_members_as_percent_of_their_mean_size": 16.7}, "PBEsol against r²SCAN": {"on_each_member's_sign": {"agree": 2, "disagree": 0}, "on_each_pair's_order": {"agree": 1, "disagree": 0}, "mean_difference": -0.65, "mean_absolute_difference_as_percent_of_the_mean_size": 34.2, "mean_absolute_difference_in_changes_between_members_as_percent_of_their_mean_size": 41.7}}}]}